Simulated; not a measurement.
{"fragment": "Al(CH3)2F", "formula": "AlC2H6F", "face": "Al₃Ti(110)", "about": "Part of a network of reactions for the thermal atomic layer deposition of Al3Ti on itself. The slab was cut from the crystal at rev-vdW-DF2's lattice (a = 3.833, c = 8.610 Å), and is 8.1 Å thick, with its lowest 57% of atoms held and Al outermost. In rev-vdW-DF2 it had the lowest surface energy of 23 endings of 9 low-index faces that aren't polar, each in its smallest cell, at chemical potentials midway between those of the film's equilibria with its two neighbouring solids. In rev-vdW-DF2's tests of this slab with Cl, CO and an adatom, a finer k-mesh than the energies' moved an energy of adsorption by up to 0.03 eV (1.9%), a wider cell (where the site was the same) by 0.007 eV (0.5%), and more held layers by 0.07 eV (4.5%), where the percentages are of those energies' mean size.", "method": "Plane-wave PAW DFT. rev-vdW-DF2 made the structures and vibrations, from starts that learned potentials proposed, and r²SCAN+rVV10, optB88-vdW and RPBE are single points on those structures. optB88-vdW is close kin to rev-vdW-DF2, so their agreement shows little, and RPBE has no dispersion, so it binds large fragments too weakly. A star marks what is adsorbed. Each fragment is alone in its cell on a clean face, where a film that grows is crowded and rough. Energies are electronic, with no zero-point energy unless they say so. The slab is Al66Ti18, with its lowest 48 atoms held, in a cell of 1.40 nm² by 25 Å, with a dipole correction. Its k-mesh is 2×2 shifted for structures and 3×3 shifted for energies, which are extrapolated from a Gaussian smearing of 0.2 eV. Each energy had a search for lower electronic states. rev-vdW-DF2's also tested for a magnet, and the other methods have spin only where it found one. Free molecules and solids were relaxed in rev-vdW-DF2 too, in cells and meshes of their own, and each method has one cutoff for them and the slab. Atoms count as bonded within 1.22 times the sum of their covalent radii plus 0.1 Å, and hollows of different stacking aren't told apart. Wavenumbers are with the slab held still, so by the reduced mass the stretch of a bond to one of its atoms is too low, by up to about half where that atom is much the lighter.", "search": "The learned potential PET-MAD relaxed 112 starts, which were made by docking it at random sites. It then tried 64 changes to the lowest. Another learned potential relaxed 144 more starts. DFT relaxed 5 of the proposed structures.", "known_errors": ["Against 9 binding energies of H, O and small molecules on Ru, Rh and Ir, derived from measurements, the mean absolute error was 0.33 eV (29% of the mean size) in rev-vdW-DF2, 0.49 (43%) in r²SCAN+rVV10, 0.33 (29%) in optB88-vdW and 0.29 (25%) in RPBE. In rev-vdW-DF2, all of them were too strong. RPBE's error is mostly that of NH₃ and two alkanes, which it binds too weakly or not at all. In rev-vdW-DF2, 7 differences between them of over 0.2 eV (0.61 on average) were 25% off, and 100% had the right sign. So rev-vdW-DF2 missed our pass mark (0.2 eV and 25%, with differences under 50% off and 85% right in sign). Trends between faces are barely tested. No measured case had a halogen, a precursor or a large ligand, or was on Mo or a compound.", "In all 26 whole reactions that were checked against tabulated enthalpies (of metal halides, carbonyls and RuO₄), all four methods put the way from the gaseous precursor to the film too far uphill, by a mean 1.6 to 1.9 eV a molecule (47% to 57% of the mean size). Their spread doesn't show this error, and how it's shared among the steps is unknown.", "A random 75 early fragments were searched again, about three times as hard and from another seed. In rev-vdW-DF2 that found a state over 0.1 eV lower (3% of a mean formation energy) in 6 of them, by at most 0.8 eV. The larger ones among them had had about 50 to 65 starts on PET-MAD, where later ones have 112."], "first_starts_that_became_something_else_on_PET-MAD": {"Al(CH3)F* + CH3*": 3}, "adsorption_energy_eV": {"reaction": "Al(CH3)2F(g) → Al(CH3)2F*", "rev-vdW-DF2": -1.33, "r²SCAN+rVV10": -1.55, "optB88-vdW": -1.32, "RPBE": -0.57, "range": "0.98 eV, 82% of their mean size (0.23 eV without RPBE)", "signs": "agree"}, "formation_energy_eV": {"reaction": "Al(solid) + 2 CH4(g) + HF(g) → Al(CH3)2F* + 1.5 H2(g)", "rev-vdW-DF2": -1.43, "r²SCAN+rVV10": -1.54, "optB88-vdW": -1.65, "RPBE": -0.53, "range": "1.12 eV, 87% of their mean size (0.22 eV without RPBE)", "signs": "agree"}, "desorption": {"about": "Whole, by detailed balance with an ideal gas, assuming that every collision sticks with no barrier, on 15 sites a nm². It may react sooner. The adsorbate's atoms vibrate harmonically on a rigid slab, with imaginary modes and those under 50 cm⁻¹ raised to that, which understates the entropy of what is loosely bound.", "°C": [200, 300, 400], "rev-vdW-DF2_zero_point_change_on_adsorbing_eV": 0.0, "free_energy_of_adsorption_at_10_Pa_eV": {"rev-vdW-DF2": [0.0, 0.27, 0.54], "r²SCAN+rVV10": [-0.22, 0.05, 0.32], "optB88-vdW": [0.02, 0.28, 0.55], "RPBE": [0.76, 1.03, 1.3]}, "log10_rate_constant_per_s": {"rev-vdW-DF2": [4.0, 6.3, 7.9], "r²SCAN+rVV10": [1.6, 4.4, 6.3], "optB88-vdW": [4.1, 6.4, 8.0], "RPBE": [12.1, 13.0, 13.6], "range": [10.5, 8.6, 7.3], "range_without_RPBE": [2.5, 2.0, 1.7]}}, "in_rev-vdW-DF2": {"bonded": "Al to 4 Al and 1 Ti; C to 1 Al; F to 1 Al", "bonds_to_the_slab_Å": {"Al1–Al(s)": [2.73, 2.85, 2.97, 3.01], "Al1–Ti(s)": [2.75], "C2–Al(s)": [2.1], "F10–Al(s)": [1.9]}, "own_bonds_Å": {"Al1–C2": 2.47, "Al1–C6": 1.98, "Al1–F10": 1.87}, "bader_charge_e": -1.1, "bader_charges_e": {"Al1": 1.39, "C2": -0.81, "C6": -0.71, "F10": -0.97}, "work_function_eV": {"clean": 4.3, "with_it": 4.31}, "d_band_centre_of_the_bonded_atoms_when_clean_eV": 1.23, "largest_move_of_a_slab_atom_Å": 0.24, "wavenumbers_cm-1": "53 77 92 109 112 132 156 172 210 226 316 394 428 559 601 619 639 660 1180 1197 1380 1393 1397 1406 2905 2917 2956 2988 2991 2995", "poses_and_their_eV_above_it_on_the_structures_mesh": [["Al to 4 Al and 1 Ti; C to 1 Al; F to 1 Al", 0.0], ["Al to 2 Al and 1 Ti; C to 1 Al; F to 1 Al", 0.04]], "structure_Å": "Al1 0.00 0.00 1.44; C2 1.55 -1.73 2.29; H3 1.56 -2.80 2.58; H4 0.90 -1.27 3.06; H5 2.56 -1.33 2.46; C6 -1.28 -0.04 2.95; H7 -2.21 0.49 2.70; H8 -1.56 -1.07 3.23; H9 -0.85 0.44 3.84; F10 1.22 1.36 1.87; Ti(s) -0.07 0.04 -1.31; Al(s) 1.36 2.14 0.14; Al(s) -1.43 -2.11 -0.07; Al(s) -1.42 2.17 -0.08; Al(s) 1.34 -2.05 0.23"}, "doubts": ["Some of these results are doubtful; see the notes after them."], "notes_on_the_results": {"doubts": ["In DFT 2 of its 5 starts didn't stay whole, and the lowest of those became Al(CH3)F* + CH3*, so this minimum may be a high and short-lived one, whose energy is no guide to how strongly the face binds it."]}, "run_times": ["a search for a fragment's poses with the learned potential PET-MAD (94 atoms): 499 s on 16 vCPUs (AMD EPYC).", "relaxations with a learned potential, and not DFT (94 atoms): 32 s on one shared H100.", "rev-vdW-DF2 relaxation of a slab, 6 runs (84 to 94 atoms): 22 to 582 s each on 16 vCPUs (AMD EPYC, Intel Xeon).", "rev-vdW-DF2 single point on a slab, with a search for lower electronic states, 4 runs (84 to 94 atoms): 16 to 298 s each on 16 vCPUs (AMD EPYC, Intel Xeon).", "r²SCAN+rVV10 single point on a slab, with a search for lower electronic states, 2 runs (84 to 94 atoms): 87 to 109 s each on 16 vCPUs (AMD EPYC).", "optB88-vdW single point on a slab, with a search for lower electronic states, 2 runs (84 to 94 atoms): 23 to 43 s each on 16 vCPUs (AMD EPYC).", "RPBE single point on a slab, with a search for lower electronic states, 2 runs (84 to 94 atoms): 21 to 79 s each on 16 vCPUs (AMD EPYC, Intel Xeon).", "rev-vdW-DF2 force constants of an adsorbate by finite differences in the DFT code, 2 runs (94 atoms): 415 to 558 s each on 16 vCPUs (AMD EPYC, Intel Xeon)."]}